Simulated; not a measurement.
{"formula": "CaZr4Rh5", "space_group": "P4/mmm", "property": "plasma frequency and Fermi velocity", "method": {"name": "r²SCAN", "program": "The DFT code and BoltzTraP2 26.3.1", "known_error": "In our tests on 28 metals, its plasma frequencies missed the measured ones by 13% in the median and were mostly too high, most of all in the magnets Fe and FeSn, at 1.7 and 2.6 times the measured."}, "notes": ["BoltzTraP2 interpolated the bands from 759 irreducible k-points. The sums over the Fermi surface are at 300 K, without spin–orbit coupling. The plasma frequency is Drude's, unscreened. All electrons are taken to have one mean free path λ, which isn't calculated. Correlations that make electrons heavier are left out."], "values": {"plasma_frequency_eV": 4.51, "rms_fermi_velocity_1e5_m_per_s": 4.62, "resistivity_times_mean_free_path_1e-16_ohm_m2": 11.8, "lowest_plasma_frequency_eV": 4.26, "highest_plasma_frequency_eV": 4.63, "resistivity_times_mean_free_path_along_best_axis_1e-16_ohm_m2": 10.7, "resistivity_times_mean_free_path_along_worst_axis_1e-16_ohm_m2": 14.6}, "structure": {"cell": {"a": 3.276, "c": 17.118}, "sites": [["Ca", "1a", 0, 0, 0], ["Zr", "2g", 0, 0, 0.2078], ["Zr", "2g", 0, 0, 0.4039], ["Rh", "1d", 0.5, 0.5, 0.5], ["Rh", "2h", 0.5, 0.5, 0.1265], ["Rh", "2h", 0.5, 0.5, 0.3099]], "relaxed_in": "r²SCAN", "starting_structure": "a calculated one from the Alexandria database"}, "ground_state": {"method": "r²SCAN", "program": "dft", "energy_above_hull_meV_per_atom": 29, "magnetic_order": "none"}, "notes_on_the_results": {"notes": ["The plasma frequency is 4.63 eV in the ab plane and 4.26 along c, with a root mean square of 4.51. On their own k-mesh, these sums have 0.67 states per eV and atom at the Fermi level.", "The resistivity times λ is 10.7 × 10⁻¹⁶ Ω m² in the ab plane and 14.6 along c, with a harmonic mean of 11.8."]}, "run_times": {"this_property": ["r²SCAN single point with band energies (10 atoms, 288 k-points, bands at 56 k-points): 24 s on 4 vCPUs (AMD EPYC).", "r²SCAN single point with band energies, 6 runs (10 atoms, 288 k-points): from 10 s (bands at 128 k-points) to 27 s (bands at 320 k-points) on 16 vCPUs (AMD EPYC), summing to 2.1 min.", "BoltzTraP2, band interpolation and Boltzmann transport, 4 runs (10 atoms, 9 bands): from 5 s (56 irreducible k-points) to 9 s (759 irreducible k-points) on 4 vCPUs (AMD EPYC), summing to 24 s.", "Together these used 37 vCPU-minutes."]}}